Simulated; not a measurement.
{"formula": "CaMg(CO3)2", "space_group": "R-3", "property": "the elastic constants, and the bulk, shear and Young's moduli", "method": {"name": "small strains, starting from the crystal as relaxed in r²SCAN+rVV10", "program": "our DFT code", "run_in": "r²SCAN+rVV10", "as_run": ["Our DFT code strained the relaxed crystal, in r²SCAN+rVV10."], "by_quantity": ["bulk modulus: r²SCAN+rVV10, Hill's mean"], "in_general": "The cell is strained slightly along each independent direction, its atoms are relaxed, and the elastic constants are read from the stresses, in the ground state's own method and magnetic order. The moduli are Hill's means for a dense polycrystal at 0 K. They say how a perfect crystal gives at first, and nothing of when it yields or breaks. Our DFT code, VASP or ABINIT gives the forces and stresses, and our own scripts fit the constants to them. Outside our DFT code they also relax the atoms, and they correct VASP's stress for its cutoff."}, "notes": ["Our DFT code strained the relaxed crystal, in r²SCAN+rVV10."], "values": {"bulk_modulus_in_GPa": 103, "shear_modulus_in_GPa": 49, "Young's_modulus_in_GPa": 127}, "structure": {"cell": {"a": 4.8, "c": 15.807}, "sites": [["Ca", "3a", 0, 0, 0], ["Mg", "3b", 0, 0, 0.5], ["C", "6c", 0, 0, 0.2428], ["O", "18f", 0.0345, 0.2832, 0.2438]], "relaxed_in": "r²SCAN+rVV10", "starting_structure": "a measured one from the Crystallography Open Database"}, "notes_on_the_results": {"notes": ["Elastic constants in GPa (atoms relaxed under strains of about 1%, x along a and y in the plane of a and b): C₁₁ = 220, C₁₂ = 75.1, C₁₃ = 66.1, C₃₃ = 119, C₄₄ = 44.2, C₁₄ = 22.7, C₁₅ = −14.8.", "A polycrystal, by Hill's mean: bulk modulus 103 GPa, shear modulus 48.8 GPa, Young's modulus 127 GPa, Poisson's ratio 0.30."]}, "run_times": {"this_calculation": ["Our DFT code, r²SCAN+rVV10 relaxation in a fixed cell for the elastic constants, 4 runs (10 atoms, 196 k-points): from 19 s (4 steps) to 39 s (5 steps) on 16 vCPUs (Intel Xeon), summing to 99 s."]}}